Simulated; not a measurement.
{"formula": "RuTe2", "space_group": "Pnnm", "property": "effective masses", "method": {"name": "r²SCAN without spin–orbit coupling or phonons, as the bare bands' conductivity masses, averaged over each edge's carriers at 300 K", "program": "The DFT code and BoltzTraP2 26.3.1", "known_error": "We have no test on the edges of a gap that may lie between d levels, whose masses depend strongly on the functional."}, "notes": ["A carrier's mass is the harmonic mean over directions.", "The distance to the next band is the least at one k-point, among the states within 0.1 eV of the edge.", "Spin–orbit coupling on its heavy atoms can change the masses markedly.", "Coordinates of k are in the reciprocal axes of the conventional cell."], "caution": "Some of these results are doubtful; see the notes after them.", "structure": {"cell": {"a": 5.334, "b": 6.441, "c": 4.039}, "sites": [["Ru", "2a", 0, 0, 0], ["Te", "4g", 0.2196, 0.3671, 0]], "relaxed_in": "r²SCAN", "starting_structure": "a measured one from the Crystallography Open Database"}, "values": {"electron_mass_mₑ": 0.77, "electron_masses_by_direction_mₑ": {"along b": 0.57, "along a": 0.84, "along c": 1.0}, "electron_density_of_states_mass_mₑ": 1.7, "effective_density_of_conduction_states_at_300_K_per_cm3": 5.7e+19, "conduction_bottom_at": "zone-boundary point k = (0, 0.5, 0.5)", "distance_to_the_next_conduction_band_eV": 0.0, "hole_mass_mₑ": 0.45, "hole_masses_by_direction_mₑ": {"along a": 0.34, "along c": 0.41, "along b": 0.81}, "hole_density_of_states_mass_mₑ": 0.72, "effective_density_of_valence_states_at_300_K_per_cm3": 1.5e+19, "valence_top_at": "near k = (0.36, 0, 0)", "distance_to_the_next_valence_band_eV": 0.56}, "ground_state": {"method": "r²SCAN", "program": "dft", "energy_above_hull_meV_per_atom": 0, "magnetic_order": "none"}, "notes_on_the_results": {"notes": ["Two bands meet at the conduction bottom.", "The gap of these bands, 0.52 eV, is well under HSE06's with spin–orbit coupling, 0.97, but HSE06 can overstate the gaps of such compounds, so either may be the nearer.", "The remaining notes are on the crystal's structure and ground state.", "Without spin–orbit coupling, a narrow gap in r²SCAN of a compound of Sb, Te, Hg or Tl can be too wide as well as too narrow."]}, "run_times": {"this_property": ["r²SCAN single point with band energies, 4 runs (6 atoms, 160 k-points): from 4 s (bands at 1 k-point) to 13 s (bands at 246 k-points) on 4 vCPUs (AMD EPYC), summing to 35 s.", "r²SCAN single point with band energies, 3 runs (6 atoms, 160 k-points): from 13 s (bands at 283 k-points) to 13 s (bands at 320 k-points) on 16 vCPUs (AMD EPYC), summing to 39 s.", "BoltzTraP2, band interpolation and Boltzmann transport (6 atoms, 4 bands, 811 irreducible k-points): 21 s on 4 vCPUs (Intel Xeon).", "Together these used 14 vCPU-minutes."]}}